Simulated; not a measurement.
{"material": "Im-3m K(110) on Fm-3m Ir(110)", "family": "joints between two conductors", "design": {"substrate": "Ir", "film": "K", "fit": 1}, "method": "One abrupt interface between two stoichiometric slabs in vacuum, at 0 K, with the film strained to the substrate. Indices are on the axes of each space group's standard setting. Each crystal was relaxed beforehand in r²SCAN+rVV10 in VASP. The learned potential PET-MAD ranked its faces and endings, and with D3 chose the arrangement, and but for magnetic metals and some other magnets set the film's thinning and inner displacements and each slab's far face, which DFT holds as they are. r²SCAN+rVV10 in our DFT code (PAW, 480 eV, dipole correction) relaxed up to 6 Å on each side of the interface, and the same atoms of each slab alone, for up to three pairs of endings. The values are those of the pair with the highest work of separation less the cost of its two cuts, which is the potential's less what the bare slabs gain in DFT.", "check_against_measurements": {"summary": "The works were compared with published values for 30 pairs. The 6 pairs of solid elements, whose values rest on estimated surface energies, were 0.27 J/m² off (root mean square), but the 24 of a metal on a carbide, nitride or boride, mostly measured as liquid drops and then raised by 28% (the median by which the solid metals' calculated surface energies exceed their liquids' measured surface tensions), were 1.3 J/m² too high on average, and their differences hardly beat predicting none (1.15 against 1.26 J/m²). The work functions of 41 faces, nearly all of elements, were 0.31 eV off, and 0.11 eV too low on average. Works between other compounds, and the distance, are unchecked. About a fifth of the library was added after this comparison: most of its magnets, ordered alloys and semimetals, every crystal of over 24 atoms, and those with Pr, Nd or a noble gas.", "properties": {"work of separation": {"bar": "missed, with an error in a change of 1.18 J/m², against a bar of 0.45 and 1.44 for predicting no change", "least_change_taken_as_resolved": "1.45 J/m²"}, "contact potential": {"bar": "missed, with an error in a change of 0.41 eV, against a bar of 0.30 and 0.82 for predicting no change", "least_change_taken_as_resolved": "0.45 eV"}}}, "warnings": ["Nothing tests how far the two crystals would react in time, or whether this interface could be grown. Other faces, endings or oxygen contents can give very different values."], "substrate": {"formula": "Ir", "space_group": "Fm-3m", "lattice_lengths_A": [3.833, 3.833, 3.833], "face": "(110)", "cells_in_the_ending": 1, "outer_planes_before_relaxing": "Ir, Ir at 1.4 Å, Ir at 2.7 Å", "bare_work_function_eV": 5.04}, "film": {"formula": "K", "space_group": "Im-3m", "lattice_lengths_A": [5.304, 5.304, 5.304], "face": "(110)", "cells_in_the_ending": 1, "outer_planes_before_relaxing": "K, K at 3.8 Å", "note": "The lattice lengths are the unstrained crystal's, and the bare levels the strained film's.", "bare_work_function_eV": 2.4}, "fit": "1 cell of K(110) on 2 of Ir(110), with [1-11] along [1-1-2], in 20.8 Å² and 22 atoms; the film is strained by +2.2% and +2.2% in the plane and −1.2% along its normal", "values": {"work_of_separation_J_per_m2": 1.53, "shortest_distance_across_A": 3.36, "contact_potential_eV": -2.64}, "standard_errors": {}, "definitions": {"work_of_separation_J_per_m2": "The energy to part the interface into two relaxed slabs, with the film still strained.", "shortest_distance_across_A": "The shortest distance between an atom of the substrate and one of the film.", "contact_potential_eV": "The film's work function less the substrate's, on the bare faces that join."}, "search": ["the learned potential PET-MAD, with D3's dispersion, relaxed 32 placings, and has a work of separation of 1.28 J/m² for this one"], "other_endings": [], "bonding": "shortest distance across 3.36 Å (K–Ir, the film's atom first); contacts within 1.17 times their covalent radii and 0.7 Å of both atoms' shortest: K–Ir 24.1 per nm² at 3.36–3.63 Å", "structure": {"cell_A": [[2.71, 3.833, 0.0], [-2.71, 3.833, 0.0], [0.0, 0.0, 38.4]], "symbols": "Ir Ir Ir Ir Ir Ir Ir Ir Ir Ir Ir Ir Ir Ir Ir Ir Ir Ir K K K K", "substrate_atoms": 18, "positions_from_the_learned_potential_A": [[-2.71, 3.83, 6.99], [-1.35, 5.75, 8.19], [-2.71, 3.83, 9.59], [-1.35, 5.75, 10.97], [0.0, 0.0, 12.29], [-1.35, 5.75, 13.64], [-2.71, 3.83, 14.98], [-1.35, 5.75, 16.42], [2.7, 3.83, 17.61], [0.0, 3.83, 6.99], [-1.35, 1.92, 8.19], [0.0, 3.83, 9.59], [1.36, 5.75, 10.97], [-0.0, 3.83, 12.29], [1.35, 5.75, 13.63], [0.0, 3.83, 14.98], [-1.36, 1.92, 16.39], [0.0, 3.83, 17.61], [1.24, 2.68, 31.41], [-1.47, 2.68, 27.71], [1.26, 2.71, 24.02], [1.34, 5.75, 20.0]], "relaxed_positions_A": [[-2.71, 3.83, 6.99], [-1.35, 5.75, 8.19], [-2.71, 3.83, 9.59], [-1.35, 5.75, 10.97], [0.0, 0.0, 12.29], [-1.36, 5.75, 13.64], [-2.71, 3.83, 14.96], [-1.36, 5.75, 16.44], [2.71, 3.83, 17.61], [0.0, 3.83, 6.99], [-1.35, 1.92, 8.19], [0.0, 3.83, 9.59], [1.36, 5.75, 10.97], [0.0, 3.83, 12.29], [1.36, 5.75, 13.63], [-0.0, 3.83, 14.96], [-1.36, 1.92, 16.39], [-0.0, 3.83, 17.61], [1.25, 2.68, 31.36], [-1.47, 2.68, 27.66], [1.26, 2.69, 24.03], [1.34, 5.76, 20.02]], "largest_force_eV_per_A": 0.073}, "run_times": ["structure search with the learned potential PET-MAD and D3 (22 atoms): 76 s on 16 vCPUs (AMD EPYC).", "r²SCAN+rVV10 relaxation of a slab in our DFT code, 2 runs (18 to 22 atoms): 21 to 58 s each on 16 vCPUs (AMD EPYC).", "r²SCAN+rVV10 single point of a slab in our DFT code, 2 runs (18 to 22 atoms): 16 to 44 s each on 16 vCPUs (AMD EPYC).", "r²SCAN+rVV10 relaxation of a slab in our DFT code (4 atoms): 21 s on 16 vCPUs (Intel Xeon).", "r²SCAN+rVV10 single point of a slab in our DFT code (4 atoms): 11 s on 16 vCPUs (AMD EPYC)."]}